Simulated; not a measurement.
{"formula": "VNi14Sn", "space_group": "P4/mmm", "property": "Mössbauer parameters", "of": {"nucleus": "119Sn"}, "method": {"name": "r²SCAN", "program": "dft", "known_error": "In our tests its isomer shifts missed 27 measured ones by 0.12 mm/s on average, and its splittings were typically a quarter off, and too large for tin(II)."}, "notes": ["The parameters are for atoms at rest. Velocities are for the γ ray of 23.87 keV. The splitting has the sign of eQVzz, for the excited level's tabulated quadrupole moment Q of −132 mb (Stone, IAEA, INDC(NDS)-0833, 2021).", "The hyperfine field rests on the calculated magnetic order, leaves out its orbital and dipolar parts, and isn't given as a value. At Sb in Pd₂MnSb it was 15% too large (Phys. Rev. C 13, OSTI 7362589).", "The isomer shift is against CaSnO₃ or SnO₂, from the density at the nucleus by a straight line that is fitted to the measured shifts of 27 sites. How well it ranks similar crystals hasn't been tested.", "Spin–orbit coupling is left out, which can move the gradients at and beside Sn. In our tests it moved some heavy elements' by next to nothing, and Bi's in Bi₂Se₃ by over half.", "The gradients are those of the magnetic state, whose order, uneven filling of the orbitals or slight distortion can give a site a gradient or an asymmetry that the structure's symmetry forbids.", "The remaining notes are on the crystal's structure and ground state.", "r²SCAN can give a metal moments that are too large, or that the real one lacks, and can choose the wrong order."], "values": {"sites": {"Sn": {"isomer_shift_mm_per_s": 1.24, "quadrupole_splitting_mm_per_s": -0.18, "Vzz_1e21_V_per_m2": 2.16, "asymmetry": 0, "Vzz_axis": "along c", "contact_hyperfine_field_T": null}}}, "structure": {"cell": {"a": 5.032, "c": 7.051}, "sites": [["V", "1a", 0, 0, 0], ["Ni", "1b", 0, 0, 0.5], ["Ni", "1d", 0.5, 0.5, 0.5], ["Ni", "2e", 0, 0.5, 0.5], ["Ni", "2f", 0, 0.5, 0], ["Ni", "8r", 0.2442, 0.2442, 0.2593], ["Sn", "1c", 0.5, 0.5, 0]], "relaxed_in": "r²SCAN", "starting_structure": "a calculated one from the Alexandria database"}, "ground_state": {"method": "r²SCAN", "program": "dft", "energy_above_hull_meV_per_atom": 51, "magnetic_order": "ferrimagnetic"}, "notes_on_the_results": {"notes": ["At Sn the calculation gives a contact hyperfine field of +3.2 T, counted as positive along the crystal's net spin moment.", "By Löwdin's projections, Sn's valence shell holds 1.40 s and 3.26 p electrons, of which the p orbital along the axis of Vzz holds 1.08 electrons, and the two across it 1.09 each on average. These counts move charge from anions to cations, so they compare only between sites with like neighbours, and to about 0.03 electron. In our tests an imbalance of under 0.2 electron followed the gradient poorly. In a few test crystals an s electron was worth about +3.6 mm/s of shift, and a p electron −0.4."]}, "run_times": {"this_property": ["r²SCAN single point with electric field gradients, 2 runs (16 atoms, spin-polarised): 50 s (490 k-points) and 2.0 min (1,134 k-points) on 16 vCPUs (Intel Xeon).", "r²SCAN single point (16 atoms, 1,210 k-points, spin-polarised): 2.9 min on 16 vCPUs (Intel Xeon).", "Together these used 92 vCPU-minutes."]}}